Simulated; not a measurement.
{"formula": "MoF6", "space_group": "Pnma", "property": "Bader charges", "method": {"name": "r²SCAN+rVV10, with Bader's analysis of the density", "program": "our DFT code", "known_error": "In our tests on over 100 crystals, our DFT code's and VASP's mean charges of an element differed by 0.01 e in the median, and by about 0.3 e at most, in perchlorates, where our DFT code's match a calculation with all the electrons."}, "notes": ["A Bader charge is not an oxidation state: in a salt it's usually smaller, and in an alloy it also counts how the atoms share the space.", "Our own script averages the atoms' charges, and gives any maximum of the density on a bond between two like atoms of a non-metal or metalloid to those atoms.", "The remaining notes are on the crystal's structure and ground state.", "In a crystal of molecules, the gap in r²SCAN+rVV10 was typically 35 to 45% narrower than by G₀W₀ in our tests."], "structure": {"cell": {"a": 9.173, "b": 8.395, "c": 4.865}, "sites": [["Mo", "4c", 0.1269, 0.25, 0.085], ["F", "4c", 0.0094, 0.25, 0.7813], ["F", "4c", 0.2437, 0.25, 0.3907], ["F", "8d", 0.0126, 0.0962, 0.2421], ["F", "8d", 0.2411, 0.0959, 0.9299]], "relaxed_in": "r²SCAN+rVV10", "starting_structure": "a measured one from the Crystallography Open Database"}, "values": {"mean_charges_e": {"Mo": 3.25, "F": -0.54}, "mean_basin_volumes_Å3": {"Mo": 7.8, "F": 14.3}}, "ground_state": {"method": "r²SCAN+rVV10", "program": "our DFT code", "energy_above_hull_meV_per_atom": 0, "magnetic_order": "none"}, "notes_on_the_results": {"notes": ["The remaining notes are on the crystal's structure and ground state.", "Its volume ends 6% smaller than in the measured structure from which it began. The calculation leaves out thermal and zero-point expansion."]}, "run_times": {"this_property": ["Our DFT code, r²SCAN+rVV10 single point with Bader charges (28 atoms, 108 k-points): 21 s on 16 vCPUs (AMD EPYC)."]}}